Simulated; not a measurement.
{"formula": "HfZrS", "space_group": "C2/m", "property": "band gap", "method": {"name": "HSE06, without phonons or spin–orbit coupling", "program": "dft", "known_error": "In our tests HSE06 closed several narrow gaps, of up to 0.3 eV, and an optical one of 0.75 eV. A zero can also be false where the real crystal has a lower symmetry."}, "notes": ["The calculation keeps the crystal's symmetry, so it could miss a gap that needs orbitals or charges to order, or atoms to pair."], "values": {"band_gap_eV": 0.0}, "structure": {"cell": {"a": 12.856, "b": 3.476, "c": 6.02, "beta": 117.93}, "sites": [["Hf", "4i", 0.1048, 0, 0.4386], ["Zr", "4i", 0.3934, 0, 0.0601], ["S", "4i", 0.2511, 0, 0.2558]], "relaxed_in": "r²SCAN", "starting_structure": "a calculated one from the Alexandria database"}, "ground_state": {"method": "r²SCAN", "program": "dft", "energy_above_hull_meV_per_atom": 48, "band_gap_eV": 0.0, "band_gap_with_spin_orbit_eV": 0.0, "magnetic_order": "none"}, "run_times": {"this_property": ["HSE06 single point with band energies (6 atoms, 135 k-points, bands at 11 k-points): 19 s on 16 vCPUs (AMD EPYC)."]}}